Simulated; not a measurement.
{"formula": "SrBr2·6H2O", "space_group": "P321", "property": "second-order optical susceptibility", "method": {"name": "r²SCAN perturbation theory to third order, for the electrons at low frequency with the ions held, on the structure from r²SCAN+rVV10", "program": "The DFT code, with our own scripts for the figures over directions", "known_error": "In our tests on 17 crystals with gaps over 1.5 eV in r²SCAN, a main entry was typically 15% from the one measured with infrared light and at worst 3 times it, in NaNO₂, and small entries were far rougher."}, "notes": ["The response has local fields but no excitons, and keeps r²SCAN's own gap, which is about 4.7 eV on its k-mesh, though a mesh can miss the band edges.", "d is half of χ⁽²⁾, in Voigt's notation with x along a and z along c. Symmetry, and Kleinman's at low frequency, gives the entries that aren't listed, and all change sign in the inverted crystal.", "A powder's d is Kurtz and Perry's root mean square over orientations, which ignores phase matching. The largest d is a size, without its sign.", "Miller's ratio is the powder's d over the cube of the mean linear susceptibility.", "The groups that contain hydrogen are held in one orientation here. In a real crystal such groups often turn or are disordered, which can average their share of the effect away.", "The remaining notes are on the crystal's structure and ground state.", "The gap in r²SCAN+rVV10 is typically 20 to 30% too narrow, by our tests."], "values": {"powder_d_pm_per_V": 0.24, "largest_d_with_pump_and_harmonic_polarised_alike_pm_per_V": 0.35, "light_polarised_for_that_d": "along a", "d_pm_per_V": {"d11": 0.35}, "refractive_indices_for_light_polarised": {"across c": 1.598, "along c": 1.551}, "miller_ratio_pm_per_V": 0.07}, "measured": ["Measured: refractive index 1.557 (single crystal, at 589 nm, in the basal plane).", "Measured: refractive index 1.54 (at 589 nm, along c, grain immersion in white light).", "Measured: refractive index 1.576 (at 589 nm, in the basal plane, grain immersion in white light).", "Measured: refractive index 1.535 (single crystal, at 589 nm, along c)."], "structure": {"cell": {"a": 8.149, "c": 4.067}, "sites": [["Sr", "1a", 0, 0, 0], ["O", "3e", 0.3135, 0, 0], ["O", "3f", 0.786, 0, 0.5], ["H", "6g", 0.0954, 0.4331, 0.9044], ["H", "6g", 0.1088, 0.767, 0.4789], ["Br", "2d", "1/3", "2/3", 0.5593]], "relaxed_in": "r²SCAN+rVV10", "starting_structure": "a measured one from the Crystallography Open Database"}, "ground_state": {"method": "r²SCAN+rVV10", "program": "dft", "energy_above_hull_meV_per_atom": 0, "magnetic_order": "none"}, "run_times": {"this_property": ["r²SCAN DFPT Raman tensors and χ⁽²⁾ with their ground state (21 atoms, 16 k-points, 112-point k-mesh for the density and further k-points of its own for the field's response): 23 s on 16 vCPUs (AMD EPYC)."]}}